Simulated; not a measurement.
{"formula": "Zn2TeSe", "space_group": "P-4m2", "property": "point defect", "of": {"defect": "Tb on Zn's site"}, "method": {"name": "HSE06 supercell at one k-point, with the atoms held where r²SCAN+rVV10 left them after a search in PBEsol, and corrected for its size, with the 4f electrons of Tb held in the core, as many as Tb³⁺ has", "program": "VASP 6.6.1, with our DFT code for the band gap and the permittivities, and pydefect 0.10.1 for the correction", "known_error": "This sort of defect wasn't checked systematically, but donors' levels deeper than 0.1 eV were 0.3 eV from measured ones on average, and anion vacancies' 0.5 eV; any level at which the 4f shell of Tb gains or loses an electron is missing, and so is any charge that needs one."}, "notes": ["Charges from +1 to −3 were calculated, in a supercell of 48 atoms whose images lie 11.0 Å apart. There, at one mean-value k-point, away from Γ, VASP relaxed 19 defect structures with PBEsol, and then, with r²SCAN+rVV10, the best at each charge that the defect held. A relaxation stops, often at its first step in the second functional, once it is predicted to gain under 4 meV more in the first or 8 meV in the second, and that gain is counted. One that runs out of steps may have up to 50 meV left. The size correction (after Kumagai and Oba) uses a static permittivity of 9.9 to 10.1 by axis.", "The 4f electrons of Tb are held in the core, so any band edge, level or trapping that they would bring is left out.", "A DX centre isn't ruled out, since the search has missed that deep state of charge −1 in other such donors. Only the nearest neighbours are listed, so longer bonds may be left out.", "A shallow level's depth isn't the hybrid's own, since the model takes its mass and permittivity from the study in r²SCAN.", "The remaining notes are on the crystal's structure and ground state.", "The gap in r²SCAN+rVV10 is typically 20 to 30% too narrow, by our tests.", "With spin–orbit coupling a gap in r²SCAN+rVV10 is usually too narrow, so it needn't be nearer the real one than the gap without."], "caution": "The crystal's structure or ground state is in some doubt; see the notes after the results.", "values": {"host_band_gap_eV": 1.99, "stable_charges": [1, 0], "transition_levels": [{"charges": "+1/0", "above_valence_band_eV": 1.97, "below_conduction_band_eV": 0.02, "kind": "shallow donor"}]}, "structure": {"cell": {"a": 4.152, "c": 5.847}, "sites": [["Zn", "2g", 0, 0.5, 0.2686], ["Te", "1a", 0, 0, 0], ["Se", "1c", 0.5, 0.5, 0.5]], "relaxed_in": "r²SCAN+rVV10", "starting_structure": "an ordered model of a disordered alloy, made by putting other elements into a structure from the Materials Project or the Crystallography Open Database and relaxing it with the learned potential PET-OMat"}, "ground_state": {"method": "r²SCAN+rVV10", "program": "our DFT code", "energy_above_hull_meV_per_atom": 25, "magnetic_order": "none"}, "repeats": [{"of": "the study of a defect in HSE06", "report": ["Our DFT code repeated one HSE06 run for each charge that counts, on the structure that was picked from VASP's runs, with other PAW files. Counting from the valence-band top, it has (+1/0) shallow, about 0.019 eV from the conduction-band bottom by a hydrogen-like model (shallow, about 0.019 eV from the conduction-band bottom by a hydrogen-like model). VASP's values are in brackets. Any hydrogen-like estimate comes from our DFT code's own mass. The gap, the step from the supercell's k-point to the true valence-band top and the permittivity weren't repeated. Our DFT code's orbitals weren't examined, so VASP's runs decide which states count. A shallow level is a hydrogen-like estimate, and the search for a deeper state wasn't repeated. The f projector that our DFT code uses for Tb was set by agreement with VASP, so this repeat isn't wholly independent.", "VASP finds no acceptor level, and the states that our DFT code repeated give none."], "run_times": {"this_calculation": ["Our DFT code, HSE06 single point, 3 runs (48 atoms, 1 k-point): from 3.9 min (charged cell) to 14 min (spin-polarised) on 16 vCPUs, summing to 22 min.", "Our DFT code, HSE06 single point (48 atoms, 1 k-point): 69 s on 16 vCPUs (AMD EPYC).", "pydefect, finite-size charge corrections, 2 runs: 2 s each on 4 vCPUs (Intel Xeon).", "Our DFT code, r²SCAN+rVV10 single point with band energies (4 atoms, 245 k-points, bands at 26 k-points): 8 s on 4 vCPUs (AMD EPYC).", "Together these used 6.2 vCPU-hours."]}}], "notes_on_the_results": {"notes": ["VASP then ran HSE06 on three of the defect's structures and on the perfect cell, with the atoms held. Those are the states that were stable in r²SCAN or might become so, and the hybrid hasn't tested any other charge. The valence-band top is the perfect cell's highest level, moved by r²SCAN's step from its k-point to the true top, and the gap of 2.0 eV is HSE06's by our DFT code. These values leave out spin–orbit coupling, which narrows the ground state's gap by 0.23 eV.", "As the Fermi level rises through the gap, the defect's charge goes from +1 to 0. (+1/0) is shallow: no deeper state of its electron was found, and a hydrogen-like model with a calculated band mass of 0.14 free-electron masses binds it by roughly 0.019 eV. No negative state was found to be stable in the gap (though the crossing (+1/−1) lies only 0.11 eV inside the conduction band).", "Counting from the valence-band top, the study from r²SCAN+rVV10's energies, in the same gap, has (+1/−1) at 1.94 eV.", "At a charge of +1, it has 2 Se at 2.72 Å and 2 Te at 2.92 Å, where Zn had 2 Se at 2.48 Å and 2 Te at 2.60 Å, and lies 0.3 Å off the site.", "The remaining notes are on the crystal's structure and ground state.", "Another structure of this formula, one from Alexandria in space group I-42d, lies 11 meV per atom below the crystal."]}, "run_times": {"this_property": ["Our DFT code, r²SCAN single point, 2 runs (4 atoms): 8 s (96 k-points) and 14 s (392 k-points) on 4 vCPUs (Intel Xeon).", "Our DFT code, r²SCAN single point with band energies, 3 runs (4 atoms): from 7 s (96 k-points, bands at 3 k-points) to 19 s (96 k-points, bands at 78 k-points) on 4 vCPUs (Intel Xeon), summing to 35 s.", "Our DFT code, HSE06 single point with band energies (4 atoms, 108 k-points, bands at 1 k-point): 13 s on 16 vCPUs (AMD EPYC).", "Our DFT code, r²SCAN DFPT Γ-point phonons, permittivity and Born charges with their ground state (4 atoms, 150 k-points, 968-point k-mesh for the density and further k-points of its own for the field's response): 1.9 min on 4 vCPUs (Intel Xeon).", "pydefect, finite-size charge corrections, 22 runs: 2 to 3 s each on 4 vCPUs (Intel Xeon), summing to 46 s.", "Its runs, timed or not, include those on the perfect crystal, and the semilocal search for the defect's structures."]}}